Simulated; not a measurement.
{"material": "amorphous Al₆₃Zr₃₇ oxide", "nominal_atomic_percent": {"Al": 23.46, "O": 62.76, "Zr": 13.78}, "how_its_cells_were_made": "The learned potential PET-MAD-S 1.6 cooled 6 melts of about 102 atoms (starting temperature 3500 to 3900 K) at 77 to 85 K/ps, with its pressure corrected to DFT's, to 45% of their starting temperature, and then to 300 K in a few ps. VASP, in r²SCAN+rVV10 without spin, then relaxed each glass's atoms and volume at 0 K. Springs kept the hot anions from pairing. So fast a quench leaves more disorder than a real glass has, and the composition may really crystallise or unmix.", "cells": 6, "density": {"method": "The volume that VASP's r²SCAN+rVV10 gave after the learned potential's quench.", "known_error": "It was 4% from the measured density (root mean square) in 45 oxide glasses and dense films.", "g_per_cm3": 4.22}, "thermal_conductivity": {"method": "Calculated by the harmonic theory of Allen and Feldman, in r²SCAN+rVV10 without spin, by our plane-wave PAW DFT code. That relaxed each cell's atoms again at its volume, to 0.003 eV/Å, and found its force constants by perturbation theory, at 500 eV and Γ. They were interpolated to 4×4×4 wavevectors, with the long-ranged forces of the Born charges. A mode's diffusivity sums its couplings to the others by the heat flux, and we gave that sum's delta function a Gaussian's standard deviation of 1.3 to 1.4 meV, which is four spacings of the lower half of the modes. The modes have Bose–Einstein statistics, and the structure is frozen at every temperature. Anharmonicity, the long free paths of sound waves, any electrons' heat and a film's interfaces are left out.", "known_error": "It usually reads low, and it failed its check on films. For about 55 bulk oxide glasses at room temperature, it gave a median 0.8 of the measured value, and 0.65 to 1.1 for eight in ten. About a quarter of those were measured as diffusivities, which we multiplied by our own heat capacities. For 19 oxide and nitride films the median was 0.8 too, but that range was 0.5 to 1.6, and it predicted the changes between one laboratory's films no better than assuming none. In–Zn and In–Ga–Zn oxides read 0.45 to 0.75, and no oxide of Hf or Zr could be checked. Other temperatures are nearly unchecked, and the cold values can be much lower still, as Si₃N₄'s was at 100 K.", "numerical_tests": "In tests on three to fourteen oxide cells each, other k-points, a higher cutoff or HSE06 moved the value at 300 K by under 2%. Twice the atoms moved Al₂O₃'s by 2%, and SiO₂'s by −1 ± 8%. VASP's force constants, with our own sum, agreed within 3% in two cells.", "cautions": ["Some of these results are doubtful; see the notes after them."], "at_300_k_w_per_m_k": 1.16, "its_standard_error_over_the_cells": 0.01, "by_cell_at_300_k_w_per_m_k": {"1": 1.16, "2": 1.15, "3": 1.13, "4": 1.14, "5": 1.15, "6": 1.21}, "thermal_diffusivity_at_300_k_mm2_per_s": 0.462, "by_temperature_w_per_m_k": {"100 K": 0.478, "150 K": 0.725, "200 K": 0.915, "250 K": 1.06, "300 K": 1.16, "400 K": 1.29, "500 K": 1.36, "600 K": 1.41}, "notes_on_the_results": {"cautions": ["In cell 6, some interpolated modes away from Γ are imaginary, and are left out.", "In cell 6, halving or doubling the Gaussian changes the value at 100 K by 11%."]}}, "minimum_thermal_conductivity": {"method": "Cahill and Pohl's formula, for comparison, with the speeds of sound from Voigt's averages of VASP's r²SCAN+rVV10 elastic constants. For those a learned potential proposed how the ions follow a strain.", "known_error": "For about 75 oxides and nitrides, the value at 300 K was a median 1.0 times the measured one, and 0.7 to 1.6 for eight in ten. Such cells' Young's moduli average about a fifth under the measured ones, so the speeds are probably a tenth low.", "longitudinal_and_transverse_speeds_km_per_s": [6.96, 3.71], "at_300_k_w_per_m_k": 1.3, "at_high_temperature_w_per_m_k": 1.6}, "thermodynamics": {"method": "Our harmonic sums over the same r²SCAN+rVV10 modes of our DFT code, at constant volume.", "known_error": "They weren't checked against measurements. They leave out anharmonicity, expansion, the glass transition and the configurational entropy.", "heat_capacity_j_per_g_k": {"100 K": 0.191, "150 K": 0.323, "200 K": 0.436, "250 K": 0.526, "300 K": 0.594, "400 K": 0.685, "500 K": 0.739, "600 K": 0.773}, "vibrational_entropy_at_300_k_j_per_k_and_mole_of_atoms": 15.3, "zero_point_energy_mev_per_atom": 81.9}, "vibrations": {"method": "Our sums over the same harmonic r²SCAN+rVV10 modes and Allen–Feldman diffusivities of our DFT code, with the cells pooled. A participation ratio is 1 where all atoms share a mode's energy equally.", "known_error": "They weren't checked against measurements. In four cells of various glasses, VASP's wavenumbers agreed within about 5 cm⁻¹ (root mean square). So small a cell describes the lowest band poorly, and overstates a localised mode's participation ratio.", "columns": ["per cent of the modes", "their mean diffusivity in mm²/s", "per cent of the conductivity at 300 K", "their mean participation ratio at Γ", "per cent of the infrared intensity at Γ, by the Born charges of every cell"], "by_wavenumber_per_cm": {"0 to 100": [3.7, 1.016, 11.8, 0.23, 0.6], "100 to 200": [13.3, 0.568, 22.7, 0.33, 4.0], "200 to 300": [15.3, 0.48, 20.5, 0.45, 8.9], "300 to 400": [15.3, 0.437, 16.7, 0.47, 15.2], "400 to 500": [13.8, 0.4, 12.0, 0.43, 18.6], "500 to 600": [12.4, 0.344, 7.8, 0.39, 19.6], "600 to 700": [9.8, 0.294, 4.3, 0.32, 15.2], "700 to 800": [8.7, 0.266, 2.8, 0.27, 9.9], "800 to 900": [5.9, 0.236, 1.3, 0.17, 5.9], "900 to 1000": [1.7, 0.13, 0.2, 0.05, 2.1], "1000 to 1100": [0.1, 0.037, 0.0, 0.02, 0.0]}}, "dielectric_response": {"method": "Perturbation theory in r²SCAN+rVV10 by our DFT code, on a shifted 2×2×2 mesh, with the ions' part from the harmonic modes at Γ. One soft mode can dominate that part in a cell, so these are medians over every cell.", "known_error": "These weren't themselves checked against measurements. In 356 oxide cells both constants were a median 2% above those of a method in VASP, whose static constant erred by about 25% against measured oxides. That one was 1.6 to 1.8 times too high for five of nine films with much La or Zr, and only 0.4 to 0.6 of the four highest measured constants, those of Nb₂O₅, SrTa₂O₆, LaLuO₃ and a bismuth borate.", "electronic_dielectric_constant": 3.61, "static_dielectric_constant": 14.0, "mean_born_charges_e": {"Al": 2.91, "O": -2.15, "Zr": 4.79}}, "run_times": ["r²SCAN+rVV10 relaxation, perturbation theory with a field and Allen–Feldman sums in our DFT code, 6 runs (102 atoms): 400 to 460 s each on 16 vCPUs (AMD EPYC)."]}